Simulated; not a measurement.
{"material": "Ca₅Au₃ on CdS(10-10)", "family": "metallic compounds on III–V and II–VI semiconductors", "design": {"semiconductor": "CdS", "face": "(10-10)", "contact": "Ca5Au3"}, "name": "Ca₅Au₃ on CdS(10-10)", "semiconductor": "CdS", "semiconductor_face": "(10-10)", "contact": "Ca5Au3", "contact_structure": "relaxed from COD 1510483", "contact_space_group": "I4/mcm", "spin": "none, so any magnetic order is left out", "terminating_element": null, "segregated_element": null, "method": "Periodic cells of alternating semiconductor and contact, each with two interfaces and its own orientation of the contact, which takes the strain. The learned potential PET-MAD chose each cell's endings and arrangement. Our DFT code then relaxed all but the semiconductor's middle in r²SCAN (PAW, 480 eV). A barrier joins r²SCAN's Fermi level to the bulk's HSE06 band edges through the electrostatic potential in that middle, with spin–orbit coupling in the valence edge. It and the interface energy are means of the cell's two interfaces. The interface energy is against the bulk semiconductor and the strained contact, whose strain energy is the learned potential's, at the chemical potentials given, which are in the middle of any range that is left free, and against the pure element for any added atoms. That with no reservoir has each cell at the potentials that favour it least, of those that the two crystals allow. A relaxation has settled once its forces are under 0.12 eV/Å and the next step promises under 0.03 eV, or once they are under 0.35 eV/Å and two steps have gained under 0.03 eV.", "check_against_measurements": {"summary": "This method failed its comparison with measurements on such contacts. Against 47 published barriers of cleanly laid contacts on III–V crystals, nearly all pure metals and two on an antimony-covered face, it was 0.30 eV off (root mean square), and 0.19 eV too low on average. The difference between two contacts on one crystal was 0.22 eV off, which is worse than the 0.17 eV of predicting none, though the difference between two semiconductors under one metal did beat that. These compounds, the ordered alloys and interface energies are unchecked. So these values are this method's, and aren't known to be a real contact's.", "properties": {}}, "notes": ["every interface is clean and at 0 K; the search lets the outer 3 to 4 Å of each crystal mix, which for a reactive metal can take up most or all of the contact, as that may be only 11 Å thick", "the search is short and can miss the lowest arrangement, and the barriers have no image lowering or band bending", "the k-mesh is shifted to leave out the zone's centre, so states at a band's very edge aren't sampled; a negative barrier means that the Fermi level lies in the band, and its size is rough", "VASP supplied the band edges' small steps from the k-mesh to the true extrema, and the spin–orbit shift", "the comparison with measurements above has no II–VI crystal; in a separate one, electron barriers on ZnS, ZnTe and CdTe were nearly 0.4 eV too low"], "caution": "Some of these results are doubtful; see the notes after them.", "electron_barrier_eV": -0.29, "hole_barrier_eV": 2.46, "hse06_band_gap_eV": 2.16, "interface_energy_J_per_m2": -2.27, "interface_energy_with_no_reservoir_J_per_m2": -1.82, "values_are": "means over the cells", "cells_without_a_result": 0, "barrier_standard_error_eV": 0.13, "barrier_standard_error_is": "from the difference between a cell's two interfaces", "chemical_potentials_against_the_elements_eV": {"Cd": -0.81, "S": -0.81, "Ca": -0.57, "Au": -0.95}, "cells": [{"contact_face": "(100)", "contact_strains_percent": [6.8, -6.9], "area_angstrom2": 113.1, "formula": "Au20Ca35Cd57S62", "electron_barrier_eV": -0.32, "hole_barrier_eV": 2.48, "interface_energy_J_per_m2": -2.46, "rough_electron_barriers_at_the_semiconductors_upper_and_lower_faces_from_the_field_in_its_middle_eV": [-0.19, -0.45], "depth_of_the_deepest_atom_whose_bonding_differs_from_the_bulks_angstrom": 3.7, "k_mesh": [4, 2, 1], "largest_force_eV_per_angstrom": 0.066, "relaxation_settled": true, "thickest_mixed_layer_angstrom": 10.2, "contact_atoms": 55, "contact_atoms_over_3.6_angstrom_from_the_semiconductors": 6, "structure_from_the_learned_potential": {"lattice_angstrom": [[8.341, 0.0, 0.0], [0.0, 13.555, 0.0], [-3.356, 3.275, 39.256]], "species": ["Au", "Au", "Au", "Au", "S", "Ca", "S", "Au", "S", "Cd", "Ca", "Ca", "Ca", "Au", "Ca", "Ca", "S", "Ca", "S", "Cd", "S", "Cd", "Cd", "Cd", "S", "S", "Ca", "Ca", "Ca", "Ca", "Cd", "S", "S", "Cd", "Cd", "S", "S", "Cd", "Cd", "S", "Cd", "S", "Cd", "S", "Cd", "S", "Cd", "S", "Cd", "S", "Cd", "S", "Cd", "S", "Cd", "S", "Cd", "S", "Cd", "S", "Cd", "S", "Cd", "S", "Cd", "S", "Cd", "S", "Cd", "S", "Cd", "S", "Cd", "S", "Cd", "S", "Cd", "S", "Cd", "S", "Cd", "S", "Cd", "S", "Cd", "S", "Cd", "S", "Cd", "S", "Cd", "S", "Cd", "S", "Cd", "S", "Cd", "S", "Cd", "S", "Cd", "S", "Cd", "Cd", "Cd", "Cd", "S", "S", "S", "S", "Ca", "Ca", "S", "Cd", "S", "S", "Cd", "S", "S", "Ca", "Cd", "Cd", "S", "S", "S", "Ca", "Cd", "Cd", "Ca", "S", "Cd", "Au", "Cd", "S", "Ca", "S", "Ca", "Cd", "Cd", "Au", "S", "Ca", "Ca", "Au", "Ca", "Au", "Cd", "S", "Cd", "Au", "Au", "S", "Au", "Au", "Ca", "Ca", "Ca", "Ca", "Ca", "Ca", "Ca", "Ca", "Au", "Au", "Au", "Ca", "Ca", "Au", "Au", "Au", "Ca", "Ca", "Ca", "Ca"], "cartesian_positions_angstrom": [[2.571, 4.262, -16.112], [1.309, 0.77, -15.94], [7.256, 11.051, -15.492], [4.56, 11.551, -14.96], [6.811, 3.086, -14.964], [5.536, 8.665, -14.551], [-0.28, 7.188, -14.435], [3.058, 9.606, -13.37], [4.495, 6.153, -13.789], [3.233, 0.235, -13.943], [0.414, 2.507, -13.185], [0.259, 9.64, -13.31], [4.466, 3.287, -13.388], [0.306, 12.87, -13.588], [5.905, 12.066, -12.383], [2.561, 6.668, -11.9], [6.371, 9.432, -11.745], [6.595, 6.57, -11.884], [2.293, 3.891, -11.672], [2.259, 11.647, -11.71], [6.566, 3.793, -11.512], [6.17, 1.233, -10.854], [0.392, 0.052, -10.788], [3.406, 0.641, -10.956], [0.477, 6.956, -10.136], [4.53, 6.784, -9.95], [4.25, 9.569, -9.85], [0.266, 4.155, -9.725], [4.329, 3.992, -9.718], [8.295, 9.659, -9.669], [6.345, -0.031, -8.265], [6.214, 10.793, -8.077], [2.059, 10.693, -8.083], [2.127, 0.063, -8.362], [1.954, 6.685, -7.777], [6.377, 4.058, -7.755], [2.204, 4.099, -7.741], [6.035, 6.606, -7.655], [4.11, 10.247, -6.553], [3.989, 7.651, -6.584], [4.297, 3.057, -6.409], [4.215, 0.581, -6.766], [-0.004, 10.201, -6.523], [-0.168, 7.613, -6.651], [0.111, 3.076, -6.426], [0.075, 0.594, -6.734], [0.0, 0.003, -4.214], [0.0, 11.004, -4.214], [0.0, 6.781, -4.214], [0.0, 4.226, -4.214], [4.17, 0.003, -4.214], [4.17, 11.004, -4.214], [4.17, 6.781, -4.214], [4.17, 4.226, -4.214], [6.256, 10.169, -3.01], [6.256, 7.615, -3.01], [6.256, 3.392, -3.01], [6.256, 0.837, -3.01], [2.085, 10.169, -3.01], [2.085, 7.615, -3.01], [2.085, 3.392, -3.01], [2.085, 0.837, -3.01], [2.085, 0.003, -0.602], [2.085, 11.004, -0.602], [2.085, 6.781, -0.602], [2.085, 4.226, -0.602], [6.256, 0.003, -0.602], [6.256, 11.004, -0.602], [6.256, 6.781, -0.602], [6.256, 4.226, -0.602], [0.0, 10.169, 0.602], [0.0, 7.615, 0.602], [0.0, 3.392, 0.602], [0.0, 0.837, 0.602], [4.17, 10.169, 0.602], [4.17, 7.615, 0.602], [4.17, 3.392, 0.602], [4.17, 0.837, 0.602], [4.17, 0.003, 3.01], [4.17, 11.004, 3.01], [4.17, 6.781, 3.01], [4.17, 4.226, 3.01], [0.0, 0.003, 3.01], [0.0, 11.004, 3.01], [0.0, 6.781, 3.01], [0.0, 4.226, 3.01], [2.085, 10.169, 4.214], [2.085, 7.615, 4.214], [2.085, 3.392, 4.214], [2.085, 0.837, 4.214], [6.256, 10.169, 4.214], [6.256, 7.615, 4.214], [6.256, 3.392, 4.214], [6.256, 0.837, 4.214], [6.248, -0.072, 6.593], [6.25, 10.932, 6.664], [6.269, 6.698, 6.579], [6.216, 4.12, 6.667], [2.077, 0.025, 6.526], [2.137, 11.016, 6.667], [2.164, 6.797, 6.568], [2.072, 4.228, 6.59], [8.358, 10.064, 7.774], [4.043, 3.279, 7.76], [0.056, 3.284, 7.686], [4.202, 10.127, 7.953], [4.207, 7.556, 7.827], [0.056, 7.513, 7.752], [8.322, 0.718, 7.993], [4.173, 0.694, 7.995], [2.064, 12.904, 9.705], [6.192, 1.865, 9.885], [0.257, 10.863, 10.147], [4.265, 6.298, 10.013], [4.146, 3.786, 10.27], [8.262, 3.922, 10.201], [0.306, 6.503, 10.024], [4.014, 10.976, 10.353], [6.416, 7.083, 11.16], [6.412, 11.494, 11.484], [1.919, 3.187, 11.618], [2.055, 9.77, 11.528], [1.775, 0.634, 12.079], [2.308, 7.226, 11.515], [5.981, 14.068, 12.203], [3.744, 12.871, 13.473], [6.677, 4.788, 12.358], [0.159, 14.215, 14.177], [5.027, 8.084, 13.171], [1.886, 10.665, 13.923], [5.903, 2.505, 13.885], [0.172, 3.573, 14.157], [3.071, 3.436, 14.092], [5.511, 10.667, 13.916], [1.313, 6.414, 14.012], [7.26, 7.482, 14.81], [7.888, 10.286, 15.212], [2.283, -0.283, 16.719], [4.158, 1.819, 16.132], [7.86, 12.946, 16.803], [3.645, 7.175, 15.305], [3.618, 10.009, 15.938], [5.784, 5.259, 15.933], [1.996, 4.244, 16.482], [8.184, 2.388, 16.949], [5.123, 12.753, 16.718], [6.87, 8.107, 17.359], [5.651, 3.092, 17.947], [1.016, 11.966, 19.047], [-0.078, 5.606, 17.905], [1.024, 9.426, 17.909], [0.532, 2.106, 19.629], [5.314, 6.65, 19.145], [3.791, 12.294, 19.178], [6.447, 10.878, 18.855], [3.078, 3.58, 19.225], [6.164, 0.744, 19.36], [2.577, 6.832, 17.735], [8.159, 7.789, 20.227], [3.353, 9.329, 19.846], [1.972, 0.566, 21.315], [7.133, 4.128, 20.218], [7.506, 12.289, 21.337], [2.28, 6.36, 20.744], [4.688, 2.467, 21.52], [4.984, 6.366, 22.044], [4.589, 11.849, 22.114], [5.839, 9.211, 21.45], [1.622, 11.035, 21.748], [8.87, 5.156, 22.663], [3.013, 3.724, 23.678], [7.4, 10.436, 23.789], [2.485, 8.622, 23.239], [6.848, 1.094, 23.227]]}, "structure_relaxed_in_r2scan": {"lattice_angstrom": [[8.341, 0.0, 0.0], [0.0, 13.555, 0.0], [-3.271, 3.285, 39.405]], "species": ["Au", "Au", "Au", "Au", "S", "Ca", "S", "Au", "S", "Cd", "Ca", "Ca", "Ca", "Au", "Ca", "Ca", "S", "Ca", "S", "Cd", "S", "Cd", "Cd", "Cd", "S", "S", "Ca", "Ca", "Ca", "Ca", "Cd", "S", "S", "Cd", "Cd", "S", "S", "Cd", "Cd", "S", "Cd", "S", "Cd", "S", "Cd", "S", "Cd", "S", "Cd", "S", "Cd", "S", "Cd", "S", "Cd", "S", "Cd", "S", "Cd", "S", "Cd", "S", "Cd", "S", "Cd", "S", "Cd", "S", "Cd", "S", "Cd", "S", "Cd", "S", "Cd", "S", "Cd", "S", "Cd", "S", "Cd", "S", "Cd", "S", "Cd", "S", "Cd", "S", "Cd", "S", "Cd", "S", "Cd", "S", "Cd", "S", "Cd", "S", "Cd", "S", "Cd", "S", "Cd", "Cd", "Cd", "Cd", "S", "S", "S", "S", "Ca", "Ca", "S", "Cd", "S", "S", "Cd", "S", "S", "Ca", "Cd", "Cd", "S", "S", "S", "Ca", "Cd", "Cd", "Ca", "S", "Cd", "Au", "Cd", "S", "Ca", "S", "Ca", "Cd", "Cd", "Au", "S", "Ca", "Ca", "Au", "Ca", "Au", "Cd", "S", "Cd", "Au", "Au", "S", "Au", "Au", "Ca", "Ca", "Ca", "Ca", "Ca", "Ca", "Ca", "Ca", "Au", "Au", "Au", "Ca", "Ca", "Au", "Au", "Au", "Ca", "Ca", "Ca", "Ca"], "cartesian_positions_angstrom": [[1.959, 4.246, -15.887], [2.109, 1.43, -15.492], [7.076, 11.347, -15.616], [4.251, 11.414, -15.015], [6.479, 2.936, -15.191], [5.599, 8.807, -14.534], [-0.135, 7.49, -14.372], [3.222, 9.62, -12.93], [4.624, 6.242, -13.833], [2.987, -0.165, -13.484], [0.237, 2.73, -13.353], [0.471, 10.113, -13.487], [4.259, 3.439, -13.591], [0.185, 13.203, -14.07], [5.904, 12.172, -12.624], [2.644, 6.747, -11.875], [6.565, 9.587, -11.834], [6.703, 6.715, -11.895], [2.267, 3.948, -11.714], [2.447, 11.582, -11.199], [6.572, 3.888, -11.633], [6.35, 1.298, -10.844], [0.395, -0.104, -11.235], [3.634, 0.643, -10.776], [0.547, 6.976, -10.065], [4.674, 6.801, -9.965], [4.496, 9.557, -9.913], [0.274, 4.176, -9.796], [4.373, 3.992, -9.821], [8.433, 9.739, -9.759], [6.264, 0.05, -8.276], [6.278, 10.788, -8.055], [2.092, 10.74, -8.036], [2.052, 0.06, -8.424], [1.923, 6.679, -7.768], [6.373, 4.063, -7.778], [2.207, 4.105, -7.777], [6.048, 6.603, -7.678], [4.166, 10.248, -6.589], [3.98, 7.644, -6.582], [4.282, 3.082, -6.462], [4.165, 0.599, -6.704], [0.019, 10.207, -6.553], [-0.19, 7.609, -6.608], [0.114, 3.1, -6.472], [0.051, 0.609, -6.723], [0.0, 0.003, -4.214], [0.0, 11.004, -4.214], [0.0, 6.781, -4.214], [0.0, 4.226, -4.214], [4.17, 0.003, -4.214], [4.17, 11.004, -4.214], [4.17, 6.781, -4.214], [4.17, 4.226, -4.214], [6.256, 10.169, -3.01], [6.256, 7.615, -3.01], [6.256, 3.392, -3.01], [6.256, 0.837, -3.01], [2.085, 10.169, -3.01], [2.085, 7.615, -3.01], [2.085, 3.392, -3.01], [2.085, 0.837, -3.01], [2.085, 0.003, -0.602], [2.085, 11.004, -0.602], [2.085, 6.781, -0.602], [2.085, 4.226, -0.602], [6.256, 0.003, -0.602], [6.256, 11.004, -0.602], [6.256, 6.781, -0.602], [6.256, 4.226, -0.602], [0.0, 10.169, 0.602], [0.0, 7.615, 0.602], [0.0, 3.392, 0.602], [0.0, 0.837, 0.602], [4.17, 10.169, 0.602], [4.17, 7.615, 0.602], [4.17, 3.392, 0.602], [4.17, 0.837, 0.602], [4.17, 0.003, 3.01], [4.17, 11.004, 3.01], [4.17, 6.781, 3.01], [4.17, 4.226, 3.01], [0.0, 0.003, 3.01], [0.0, 11.004, 3.01], [0.0, 6.781, 3.01], [0.0, 4.226, 3.01], [2.085, 10.169, 4.214], [2.085, 7.615, 4.214], [2.085, 3.392, 4.214], [2.085, 0.837, 4.214], [6.256, 10.169, 4.214], [6.256, 7.615, 4.214], [6.256, 3.392, 4.214], [6.256, 0.837, 4.214], [6.259, -0.076, 6.638], [6.239, 10.925, 6.648], [6.253, 6.683, 6.607], [6.197, 4.111, 6.656], [2.068, -0.009, 6.549], [2.136, 10.981, 6.64], [2.142, 6.817, 6.612], [2.03, 4.248, 6.562], [8.352, 10.07, 7.801], [3.995, 3.292, 7.762], [0.051, 3.29, 7.758], [4.19, 10.115, 7.998], [4.206, 7.533, 7.861], [0.02, 7.509, 7.776], [8.341, 0.722, 7.982], [4.161, 0.709, 7.966], [2.078, 12.996, 9.806], [6.101, 1.953, 9.99], [0.264, 10.935, 10.119], [4.25, 6.277, 10.104], [3.986, 3.774, 10.248], [8.149, 3.909, 10.218], [0.191, 6.468, 10.085], [4.017, 11.014, 10.349], [6.377, 7.005, 11.292], [6.431, 11.478, 11.551], [1.699, 3.242, 11.86], [2.052, 9.797, 11.522], [1.808, 0.677, 12.18], [2.233, 7.251, 11.461], [5.911, 14.032, 12.177], [3.766, 12.889, 13.534], [6.462, 4.703, 12.71], [0.496, 14.131, 14.433], [5.102, 8.034, 13.349], [1.731, 10.762, 13.861], [6.248, 2.063, 14.237], [0.242, 3.613, 14.298], [3.74, 3.755, 13.745], [5.473, 10.64, 13.975], [1.226, 6.444, 13.92], [7.234, 7.481, 15.048], [7.826, 10.227, 15.316], [2.295, -0.319, 16.798], [4.104, 1.829, 16.109], [7.829, 12.946, 16.988], [3.446, 7.331, 15.341], [3.441, 10.096, 15.885], [5.387, 5.317, 16.168], [2.368, 4.026, 16.245], [8.368, 2.295, 17.132], [5.079, 12.753, 16.82], [7.166, 7.678, 17.864], [5.724, 3.124, 18.018], [1.063, 12.031, 19.153], [-0.056, 5.266, 16.757], [0.905, 9.531, 18.026], [0.496, 2.431, 19.975], [4.92, 6.875, 19.245], [3.821, 12.541, 19.379], [6.448, 10.944, 18.949], [3.171, 3.657, 19.172], [6.251, 0.872, 19.466], [2.2, 6.855, 17.649], [8.43, 8.504, 20.807], [3.35, 9.528, 19.888], [1.938, 0.564, 21.386], [7.35, 4.71, 19.588], [7.626, 12.35, 21.447], [2.494, 6.561, 20.531], [4.431, 2.791, 21.662], [4.98, 5.856, 22.15], [4.757, 12.073, 22.233], [5.708, 9.21, 21.64], [1.732, 11.003, 21.962], [8.668, 5.818, 21.946], [2.085, 3.854, 23.371], [7.568, 10.476, 23.915], [3.312, 8.898, 23.622], [6.917, 1.824, 22.916]]}}, {"contact_face": "(103)", "contact_strains_percent": [6.8, -1.7], "area_angstrom2": 113.1, "formula": "Au21Ca37Cd51S59", "electron_barrier_eV": -0.12, "hole_barrier_eV": 2.29, "interface_energy_J_per_m2": -2.22, "rough_electron_barriers_at_the_semiconductors_upper_and_lower_faces_from_the_field_in_its_middle_eV": [-0.5, 0.26], "depth_of_the_deepest_atom_whose_bonding_differs_from_the_bulks_angstrom": 5.0, "k_mesh": [4, 2, 1], "largest_force_eV_per_angstrom": 0.075, "relaxation_settled": true, "thickest_mixed_layer_angstrom": 6.0, "contact_atoms": 58, "contact_atoms_over_3.6_angstrom_from_the_semiconductors": 17, "structure_from_the_learned_potential": {"lattice_angstrom": [[-8.341, 0.0, 0.0], [-4.17, -13.555, 0.0], [3.518, 0.479, 38.193]], "species": ["S", "S", "Au", "Au", "Ca", "Cd", "S", "Ca", "Ca", "Au", "S", "Ca", "Au", "Ca", "S", "S", "Au", "S", "Ca", "Cd", "Ca", "Ca", "Cd", "Cd", "S", "Cd", "S", "Ca", "Cd", "Cd", "S", "S", "S", "S", "Cd", "Cd", "Cd", "S", "Cd", "S", "Cd", "S", "Cd", "S", "Cd", "S", "Cd", "S", "Cd", "S", "Cd", "S", "Cd", "S", "Cd", "S", "Cd", "S", "Cd", "S", "Cd", "S", "Cd", "S", "Cd", "S", "Cd", "S", "Cd", "S", "Cd", "S", "Cd", "S", "Cd", "S", "Cd", "S", "Cd", "S", "Cd", "S", "Cd", "S", "Cd", "S", "Cd", "S", "Cd", "S", "Cd", "S", "Cd", "S", "Cd", "S", "Cd", "S", "Cd", "S", "Cd", "Cd", "Cd", "S", "S", "S", "Cd", "S", "Ca", "Ca", "S", "Cd", "S", "S", "Cd", "Cd", "Ca", "Cd", "Cd", "S", "Ca", "S", "Ca", "Ca", "S", "Au", "S", "Ca", "S", "Cd", "Ca", "Ca", "S", "Au", "S", "Au", "Ca", "Au", "Au", "Ca", "Au", "Ca", "Au", "Ca", "Ca", "Ca", "Au", "Ca", "Au", "Ca", "Au", "Ca", "Ca", "Ca", "Au", "Ca", "Au", "Ca", "Au", "Ca", "Ca", "Ca", "Au", "Ca", "Au", "Ca", "Au", "Ca"], "cartesian_positions_angstrom": [[-6.777, -10.485, -15.396], [-4.879, -7.275, -14.627], [-8.099, -1.522, -14.227], [-7.604, -7.571, -13.73], [-4.927, -5.623, -12.313], [-8.008, -4.472, -13.44], [-8.052, -13.407, -13.671], [-2.942, -2.591, -13.751], [-8.844, -10.656, -13.502], [-11.698, -12.104, -14.184], [-2.3, -5.195, -13.146], [-5.019, -9.747, -13.322], [-7.463, -5.111, -10.69], [-9.451, -7.096, -11.499], [-10.93, -9.242, -12.142], [-1.122, -1.578, -11.731], [-7.02, -8.961, -11.302], [-4.515, -2.96, -11.454], [-3.652, -0.38, -11.004], [-4.359, -12.567, -11.614], [-6.977, -2.187, -10.588], [-2.081, -3.828, -10.453], [-6.373, -11.282, -10.003], [-5.588, -5.154, -8.655], [-10.426, -13.057, -10.284], [-9.16, -10.575, -10.182], [-3.274, -6.265, -9.922], [-4.12, -8.855, -9.78], [-6.157, -13.409, -8.169], [-7.31, -7.398, -8.926], [-10.374, -9.41, -7.925], [-6.218, -2.643, -7.855], [-6.075, -9.546, -7.861], [-1.971, -2.482, -8.006], [-6.186, -0.018, -7.759], [-10.535, -6.779, -7.537], [-4.028, -10.32, -6.501], [-4.138, -12.827, -6.642], [-8.241, -10.235, -6.571], [-8.256, -12.772, -6.634], [-8.355, -3.429, -6.609], [-8.322, -6.03, -6.683], [-3.937, -3.194, -6.602], [-4.238, -5.772, -6.531], [-8.341, -6.774, -4.214], [-8.341, -9.329, -4.214], [-4.17, -6.774, -4.214], [-4.17, -9.329, -4.214], [-8.341, -13.552, -4.214], [-4.17, -2.551, -4.214], [-4.17, -13.552, -4.214], [-8.341, -2.551, -4.214], [-10.426, -10.163, -3.01], [-10.426, -12.718, -3.01], [-6.256, -10.163, -3.01], [-6.256, -12.718, -3.01], [-6.256, -3.386, -3.01], [-6.256, -5.94, -3.01], [-2.085, -3.386, -3.01], [-2.085, -5.94, -3.01], [-6.256, -6.774, -0.602], [-6.256, -9.329, -0.602], [-2.085, -6.774, -0.602], [-10.426, -9.329, -0.602], [-6.256, -13.552, -0.602], [-2.085, -2.551, -0.602], [-10.426, -13.552, -0.602], [-6.256, -2.551, -0.602], [-8.341, -10.163, 0.602], [-8.341, -12.718, 0.602], [-4.17, -10.163, 0.602], [-4.17, -12.718, 0.602], [-4.17, -3.386, 0.602], [-4.17, -5.94, 0.602], [-8.341, -3.386, 0.602], [-8.341, -5.94, 0.602], [-4.17, -6.774, 3.01], [-4.17, -9.329, 3.01], [-8.341, -6.774, 3.01], [-8.341, -9.329, 3.01], [-4.17, -13.552, 3.01], [-8.341, -2.551, 3.01], [-8.341, -13.552, 3.01], [-4.17, -2.551, 3.01], [-6.256, -10.163, 4.214], [-6.256, -12.718, 4.214], [-10.426, -10.163, 4.214], [-10.426, -12.718, 4.214], [-2.085, -3.386, 4.214], [-2.085, -5.94, 4.214], [-6.256, -3.386, 4.214], [-6.256, -5.94, 4.214], [-2.029, -6.898, 6.399], [-10.389, -9.484, 6.795], [-6.299, -6.934, 6.597], [-6.304, -9.506, 6.667], [-10.419, -13.484, 6.531], [-6.169, -2.614, 6.715], [-6.297, -13.575, 6.663], [-1.952, -2.619, 6.6], [-3.987, -3.773, 7.546], [-4.262, -10.361, 7.877], [-8.304, -3.642, 7.793], [-8.422, -12.915, 7.965], [-4.123, -6.277, 7.777], [-8.422, -6.234, 7.978], [-8.274, -10.28, 8.183], [-4.162, -12.926, 8.069], [-10.661, -7.838, 9.211], [-5.821, -1.288, 9.392], [-3.777, -3.202, 10.002], [-7.559, -8.084, 10.164], [-7.928, -2.889, 10.204], [-4.103, -9.466, 10.32], [-5.304, -12.679, 10.445], [-7.452, -10.99, 10.828], [-1.602, -4.466, 11.318], [-5.194, -7.274, 11.445], [-2.88, -1.083, 11.466], [-9.716, -7.238, 11.708], [-5.726, -3.925, 11.823], [-5.46, -1.107, 12.181], [-10.787, -9.772, 12.482], [-8.202, -1.444, 12.679], [-3.864, -12.246, 12.599], [-3.762, -5.707, 13.375], [-8.266, -10.836, 13.27], [-7.708, -6.822, 13.579], [-8.022, -4.162, 13.418], [-3.061, -2.807, 13.749], [-9.928, -12.809, 14.194], [-5.639, -11.306, 14.528], [-6.28, -8.601, 15.034], [-5.973, -2.226, 14.968], [-11.279, -10.274, 15.213], [-1.946, -6.338, 15.55], [-4.505, -4.569, 16.015], [-8.207, -0.558, 15.926], [-3.109, -1.787, 16.283], [-8.678, -9.574, 15.945], [-7.319, -6.198, 16.908], [-8.755, -3.581, 15.98], [-8.207, -12.589, 16.873], [-4.175, -8.275, 16.63], [-11.398, -11.73, 17.466], [-5.767, -1.393, 17.735], [-6.102, -10.904, 17.829], [-10.01, -6.002, 18.456], [-3.22, -3.261, 18.782], [-1.635, -0.365, 18.39], [-10.186, -9.194, 18.682], [-5.798, -5.006, 19.32], [-7.062, -8.291, 19.228], [-8.597, -11.66, 19.687], [-4.02, -7.478, 19.67], [-8.766, -2.854, 20.76], [-11.457, -13.533, 20.072], [-4.504, -10.484, 20.441], [-8.219, -5.861, 20.819], [-4.654, -1.949, 21.188], [-3.186, -5.354, 22.002], [-9.847, -8.45, 21.443], [-6.228, -4.194, 22.162], [-6.284, -13.332, 22.532], [-7.228, -10.075, 21.887], [-6.917, -6.959, 23.354], [-2.355, -2.719, 23.152], [-10.7, -12.557, 22.917]]}, "structure_relaxed_in_r2scan": {"lattice_angstrom": [[-8.341, 0.0, 0.0], [-4.17, -13.555, 0.0], [3.521, 0.486, 38.208]], "species": ["S", "S", "Au", "Au", "Ca", "Cd", "S", "Ca", "Ca", "Au", "S", "Ca", "Au", "Ca", "S", "S", "Au", "S", "Ca", "Cd", "Ca", "Ca", "Cd", "Cd", "S", "Cd", "S", "Ca", "Cd", "Cd", "S", "S", "S", "S", "Cd", "Cd", "Cd", "S", "Cd", "S", "Cd", "S", "Cd", "S", "Cd", "S", "Cd", "S", "Cd", "S", "Cd", "S", "Cd", "S", "Cd", "S", "Cd", "S", "Cd", "S", "Cd", "S", "Cd", "S", "Cd", "S", "Cd", "S", "Cd", "S", "Cd", "S", "Cd", "S", "Cd", "S", "Cd", "S", "Cd", "S", "Cd", "S", "Cd", "S", "Cd", "S", "Cd", "S", "Cd", "S", "Cd", "S", "Cd", "S", "Cd", "S", "Cd", "S", "Cd", "S", "Cd", "Cd", "Cd", "S", "S", "S", "Cd", "S", "Ca", "Ca", "S", "Cd", "S", "S", "Cd", "Cd", "Ca", "Cd", "Cd", "S", "Ca", "S", "Ca", "Ca", "S", "Au", "S", "Ca", "S", "Cd", "Ca", "Ca", "S", "Au", "S", "Au", "Ca", "Au", "Au", "Ca", "Au", "Ca", "Au", "Ca", "Ca", "Ca", "Au", "Ca", "Au", "Ca", "Au", "Ca", "Ca", "Ca", "Au", "Ca", "Au", "Ca", "Au", "Ca", "Ca", "Ca", "Au", "Ca", "Au", "Ca", "Au", "Ca"], "cartesian_positions_angstrom": [[-6.709, -10.518, -15.395], [-4.856, -7.288, -14.616], [-8.074, -1.516, -14.225], [-7.618, -7.574, -13.737], [-4.919, -5.615, -12.31], [-7.984, -4.587, -13.473], [-8.041, -13.417, -13.709], [-2.972, -2.586, -13.753], [-8.794, -10.644, -13.548], [-11.662, -12.08, -14.212], [-2.311, -5.177, -13.197], [-5.005, -9.738, -13.326], [-7.436, -5.124, -10.726], [-9.48, -7.098, -11.532], [-10.893, -9.323, -12.112], [-1.092, -1.596, -11.751], [-7.006, -8.943, -11.328], [-4.516, -2.948, -11.464], [-3.651, -0.382, -11.044], [-4.361, -12.581, -11.678], [-6.955, -2.198, -10.539], [-2.082, -3.825, -10.476], [-6.409, -11.29, -10.019], [-5.677, -5.191, -8.65], [-10.411, -13.045, -10.27], [-9.191, -10.546, -10.203], [-3.256, -6.269, -9.93], [-4.129, -8.855, -9.797], [-6.158, -13.39, -8.175], [-7.429, -7.446, -9.008], [-10.388, -9.417, -7.917], [-6.204, -2.57, -7.794], [-6.07, -9.507, -7.863], [-1.972, -2.493, -8.009], [-6.181, 0.03, -7.753], [-10.531, -6.781, -7.572], [-4.048, -10.313, -6.527], [-4.147, -12.82, -6.616], [-8.224, -10.218, -6.611], [-8.247, -12.752, -6.603], [-8.343, -3.426, -6.637], [-8.332, -6.016, -6.668], [-3.946, -3.216, -6.629], [-4.249, -5.782, -6.525], [-8.341, -6.774, -4.214], [-8.341, -9.329, -4.214], [-4.17, -6.774, -4.214], [-4.17, -9.329, -4.214], [-8.341, -13.552, -4.214], [-4.17, -2.551, -4.214], [-4.17, -13.552, -4.214], [-8.341, -2.551, -4.214], [-10.426, -10.163, -3.01], [-10.426, -12.718, -3.01], [-6.256, -10.163, -3.01], [-6.256, -12.718, -3.01], [-6.256, -3.386, -3.01], [-6.256, -5.94, -3.01], [-2.085, -3.386, -3.01], [-2.085, -5.94, -3.01], [-6.256, -6.774, -0.602], [-6.256, -9.329, -0.602], [-2.085, -6.774, -0.602], [-10.426, -9.329, -0.602], [-6.256, -13.552, -0.602], [-2.085, -2.551, -0.602], [-10.426, -13.552, -0.602], [-6.256, -2.551, -0.602], [-8.341, -10.163, 0.602], [-8.341, -12.718, 0.602], [-4.17, -10.163, 0.602], [-4.17, -12.718, 0.602], [-4.17, -3.386, 0.602], [-4.17, -5.94, 0.602], [-8.341, -3.386, 0.602], [-8.341, -5.94, 0.602], [-4.17, -6.774, 3.01], [-4.17, -9.329, 3.01], [-8.341, -6.774, 3.01], [-8.341, -9.329, 3.01], [-4.17, -13.552, 3.01], [-8.341, -2.551, 3.01], [-8.341, -13.552, 3.01], [-4.17, -2.551, 3.01], [-6.256, -10.163, 4.214], [-6.256, -12.718, 4.214], [-10.426, -10.163, 4.214], [-10.426, -12.718, 4.214], [-2.085, -3.386, 4.214], [-2.085, -5.94, 4.214], [-6.256, -3.386, 4.214], [-6.256, -5.94, 4.214], [-2.029, -6.927, 6.403], [-10.404, -9.496, 6.768], [-6.29, -6.946, 6.623], [-6.323, -9.504, 6.66], [-10.455, -13.5, 6.548], [-6.168, -2.622, 6.684], [-6.308, -13.578, 6.703], [-1.95, -2.616, 6.586], [-3.994, -3.765, 7.558], [-4.275, -10.365, 7.893], [-8.293, -3.629, 7.809], [-8.442, -12.923, 7.943], [-4.112, -6.274, 7.759], [-8.423, -6.231, 7.952], [-8.285, -10.27, 8.229], [-4.172, -12.923, 8.033], [-10.671, -7.841, 9.24], [-5.76, -1.292, 9.45], [-3.772, -3.217, 9.993], [-7.537, -7.913, 10.197], [-7.879, -2.91, 10.186], [-4.121, -9.466, 10.31], [-5.348, -12.606, 10.479], [-7.462, -10.895, 10.842], [-1.59, -4.425, 11.337], [-5.166, -7.287, 11.53], [-2.839, -1.106, 11.52], [-9.77, -7.206, 11.702], [-5.719, -3.94, 11.825], [-5.451, -1.103, 12.196], [-10.811, -9.776, 12.496], [-8.173, -1.439, 12.691], [-3.874, -12.244, 12.614], [-3.712, -5.729, 13.346], [-8.275, -10.801, 13.263], [-7.782, -6.868, 13.578], [-8.001, -4.192, 13.396], [-3.135, -2.834, 13.765], [-9.92, -12.8, 14.212], [-5.653, -11.315, 14.547], [-6.288, -8.57, 15.056], [-5.961, -2.216, 15.013], [-11.272, -10.283, 15.209], [-1.948, -6.353, 15.564], [-4.536, -4.593, 16.002], [-8.237, -0.595, 15.914], [-3.084, -1.714, 16.228], [-8.672, -9.573, 15.978], [-7.398, -6.202, 16.883], [-8.743, -3.588, 15.947], [-8.187, -12.585, 16.86], [-4.168, -8.297, 16.64], [-11.401, -11.732, 17.473], [-5.74, -1.393, 17.744], [-6.083, -10.903, 17.866], [-10.047, -5.958, 18.46], [-3.243, -3.214, 18.744], [-1.618, -0.388, 18.386], [-10.187, -9.198, 18.682], [-5.781, -4.997, 19.333], [-7.053, -8.259, 19.201], [-8.572, -11.621, 19.661], [-4.008, -7.453, 19.639], [-8.752, -2.869, 20.76], [-11.425, -13.596, 20.09], [-4.505, -10.436, 20.462], [-8.225, -5.873, 20.816], [-4.668, -1.971, 21.201], [-3.167, -5.39, 22.002], [-9.846, -8.444, 21.438], [-6.231, -4.22, 22.171], [-6.28, -13.336, 22.529], [-7.213, -10.041, 21.873], [-6.89, -6.982, 23.33], [-2.359, -2.716, 23.157], [-10.667, -12.567, 22.915]]}}, {"contact_face": "(100)", "contact_strains_percent": [3.2, -3.7], "area_angstrom2": 113.1, "formula": "Au24Ca41Cd51S58", "electron_barrier_eV": -0.43, "hole_barrier_eV": 2.6, "interface_energy_J_per_m2": -2.12, "depth_of_the_deepest_atom_whose_bonding_differs_from_the_bulks_angstrom": 3.7, "k_mesh": [4, 2, 1], "largest_force_eV_per_angstrom": 0.079, "relaxation_settled": true, "thickest_mixed_layer_angstrom": 6.8, "contact_atoms": 65, "contact_atoms_over_3.6_angstrom_from_the_semiconductors": 17, "structure_from_the_learned_potential": {"lattice_angstrom": [[4.17, 6.778, 0.0], [-12.511, 6.778, 0.0], [-4.331, -0.726, 40.196]], "species": ["Cd", "Au", "S", "S", "Au", "Au", "Ca", "Ca", "Cd", "Au", "Au", "Au", "Ca", "Cd", "Ca", "Cd", "S", "S", "Ca", "S", "Ca", "Ca", "Cd", "S", "S", "S", "S", "Ca", "Ca", "Ca", "S", "S", "S", "S", "Cd", "Cd", "Cd", "Cd", "Cd", "S", "Cd", "S", "Cd", "S", "Cd", "S", "Cd", "S", "Cd", "S", "Cd", "S", "Cd", "S", "Cd", "S", "Cd", "S", "Cd", "S", "Cd", "S", "Cd", "S", "Cd", "S", "Cd", "S", "Cd", "S", "Cd", "S", "Cd", "S", "Cd", "S", "Cd", "S", "Cd", "S", "Cd", "S", "Cd", "S", "Cd", "S", "Cd", "S", "Cd", "S", "Cd", "S", "Cd", "S", "Cd", "S", "Cd", "S", "Cd", "S", "Cd", "S", "Cd", "Cd", "Cd", "S", "S", "S", "Cd", "S", "Ca", "Cd", "Ca", "Ca", "S", "S", "S", "S", "S", "Ca", "Ca", "Ca", "S", "Cd", "Ca", "Cd", "Ca", "Cd", "Cd", "S", "Au", "Cd", "Au", "Au", "Au", "Ca", "S", "Au", "Ca", "S", "Ca", "Au", "Ca", "Ca", "Ca", "Ca", "Au", "Au", "Au", "Ca", "Ca", "Au", "Au", "Au", "Ca", "Ca", "Ca", "Ca", "Ca", "Ca", "Ca", "Ca", "Au", "Au", "Au", "Ca", "Ca", "Au", "Au", "Au", "Ca", "Ca", "Ca", "Ca"], "cartesian_positions_angstrom": [[-0.559, 2.938, -16.209], [-8.917, 8.283, -15.9], [-5.081, 4.71, -15.496], [-5.179, 9.262, -15.274], [-12.548, 7.119, -15.2], [-0.811, 6.926, -14.616], [-3.409, 2.666, -14.597], [-2.649, 9.68, -13.886], [-9.969, 6.63, -13.948], [-1.079, 4.246, -13.767], [-8.15, 11.857, -13.291], [1.762, 6.346, -13.814], [-10.629, 10.119, -13.786], [-3.201, 6.17, -13.26], [-6.54, 9.255, -12.721], [-0.69, 1.525, -12.726], [-4.58, 2.905, -12.195], [-4.248, 10.178, -11.731], [-0.162, 7.009, -11.515], [0.475, 4.156, -11.222], [-9.333, 11.9, -10.555], [-2.509, 3.824, -10.682], [-9.284, 8.358, -11.511], [-6.73, 7.421, -10.316], [-2.597, 6.585, -10.333], [-10.855, 6.696, -10.093], [-1.955, 0.948, -10.158], [-8.439, 5.332, -9.94], [-4.31, 8.536, -9.594], [0.413, 2.193, -9.303], [-6.39, 4.042, -8.059], [-6.108, 10.633, -7.942], [2.187, 4.183, -7.93], [-2.03, 3.84, -7.853], [1.993, 6.809, -7.717], [-2.059, 6.385, -7.846], [-6.341, 6.604, -7.791], [-10.503, 6.352, -7.533], [-4.293, 3.376, -6.643], [-0.142, 7.542, -6.654], [0.098, 3.538, -6.51], [0.016, 0.872, -6.653], [-4.087, 10.082, -6.484], [-4.175, 7.467, -6.761], [-8.266, 10.082, -6.608], [-8.417, 7.507, -6.642], [0.0, 6.781, -4.214], [0.0, 4.226, -4.214], [0.0, 0.003, -4.214], [-8.341, 11.004, -4.214], [-4.17, 6.781, -4.214], [-4.17, 4.226, -4.214], [-8.341, 6.781, -4.214], [-4.17, 11.004, -4.214], [-2.085, 3.392, -3.01], [2.085, 7.615, -3.01], [2.085, 3.392, -3.01], [-10.426, 7.615, -3.01], [-6.256, 3.392, -3.01], [-2.085, 7.615, -3.01], [-6.256, 10.169, -3.01], [-6.256, 7.615, -3.01], [2.085, 6.781, -0.602], [2.085, 4.226, -0.602], [-10.426, 6.781, -0.602], [-6.256, 11.004, -0.602], [-2.085, 6.781, -0.602], [-2.085, 4.226, -0.602], [-6.256, 6.781, -0.602], [-6.256, 4.226, -0.602], [0.0, 3.392, 0.602], [0.0, 0.837, 0.602], [-8.341, 10.169, 0.602], [-8.341, 7.615, 0.602], [-4.17, 3.392, 0.602], [0.0, 7.615, 0.602], [-4.17, 10.169, 0.602], [-4.17, 7.615, 0.602], [0.0, 0.003, 3.01], [-8.341, 11.004, 3.01], [-8.341, 6.781, 3.01], [-4.17, 11.004, 3.01], [0.0, 6.781, 3.01], [0.0, 4.226, 3.01], [-4.17, 6.781, 3.01], [-4.17, 4.226, 3.01], [2.085, 3.392, 4.214], [-10.426, 7.615, 4.214], [-6.256, 10.169, 4.214], [-6.256, 7.615, 4.214], [-2.085, 3.392, 4.214], [2.085, 7.615, 4.214], [-6.256, 3.392, 4.214], [-2.085, 7.615, 4.214], [-10.373, 6.67, 6.611], [-6.32, 10.854, 6.7], [-6.098, 6.747, 6.506], [-6.397, 4.164, 6.664], [2.279, 6.656, 6.409], [2.113, 4.098, 6.801], [-2.108, 6.637, 6.514], [-2.177, 4.096, 6.645], [-4.302, 3.144, 7.615], [-4.3, 9.916, 7.96], [-0.105, 3.193, 7.812], [0.008, 0.648, 7.869], [0.112, 7.364, 7.734], [-8.16, 7.346, 7.917], [-8.268, 9.897, 8.049], [-4.064, 7.316, 8.113], [2.088, 5.79, 9.404], [-9.772, 6.606, 10.129], [-6.45, 5.723, 9.661], [-1.623, 7.35, 9.845], [-0.334, 4.538, 10.091], [-5.075, 3.339, 10.105], [-4.44, 10.859, 10.26], [-8.92, 10.468, 10.52], [-1.24, 0.88, 11.268], [1.117, 2.412, 11.273], [-2.574, 3.262, 11.087], [-7.765, 12.51, 12.124], [-6.939, 6.36, 12.487], [-2.874, 6.471, 12.66], [-8.173, 8.895, 12.772], [-0.394, 4.557, 13.561], [-2.801, 10.209, 12.382], [-0.47, 8.133, 13.136], [-1.578, 1.252, 13.85], [-10.596, 7.681, 13.595], [-3.287, 3.885, 13.839], [-5.222, 5.73, 14.494], [-5.729, 10.587, 13.569], [-9.959, 11.847, 14.094], [0.514, 6.619, 15.224], [-8.472, 6.22, 14.816], [-2.791, 8.74, 15.071], [-1.462, 3.135, 15.898], [1.614, 2.698, 15.673], [-8.065, 8.822, 15.748], [-2.392, 6.112, 16.043], [-6.284, 5.834, 17.143], [2.793, 7.193, 17.077], [-7.541, 11.48, 15.748], [-5.274, 8.709, 16.176], [-4.603, 2.703, 16.347], [0.174, 5.845, 17.795], [-5.028, 11.747, 17.377], [-4.027, 5.048, 18.578], [-8.432, 7.821, 18.321], [-1.42, 3.523, 18.738], [-11.466, 8.407, 18.554], [1.386, 7.633, 19.687], [-6.043, 9.636, 19.048], [1.914, 4.385, 19.832], [-11.127, 5.604, 19.624], [-3.087, 10.623, 19.294], [-1.675, 6.853, 19.852], [-5.454, 7.012, 20.315], [-4.104, 3.271, 21.0], [-0.226, 1.453, 21.316], [-8.516, 8.772, 22.36], [-8.455, 6.057, 21.124], [-0.68, 4.477, 21.544], [-8.729, 11.949, 22.12], [1.118, 6.743, 22.525], [-5.389, 10.182, 22.003], [-2.691, 8.854, 21.895], [-5.664, 7.558, 23.225], [-2.232, 2.912, 23.276], [-6.896, 4.896, 23.61], [-2.81, 5.944, 23.406], [0.869, 3.493, 24.198], [-10.688, 6.24, 23.988]]}, "structure_relaxed_in_r2scan": {"lattice_angstrom": [[4.17, 6.778, 0.0], [-12.511, 6.778, 0.0], [-4.338, -0.751, 40.218]], "species": ["Cd", "Au", "S", "S", "Au", "Au", "Ca", "Ca", "Cd", "Au", "Au", "Au", "Ca", "Cd", "Ca", "Cd", "S", "S", "Ca", "S", "Ca", "Ca", "Cd", "S", "S", "S", "S", "Ca", "Ca", "Ca", "S", "S", "S", "S", "Cd", "Cd", "Cd", "Cd", "Cd", "S", "Cd", "S", "Cd", "S", "Cd", "S", "Cd", "S", "Cd", "S", "Cd", "S", "Cd", "S", "Cd", "S", "Cd", "S", "Cd", "S", "Cd", "S", "Cd", "S", "Cd", "S", "Cd", "S", "Cd", "S", "Cd", "S", "Cd", "S", "Cd", "S", "Cd", "S", "Cd", "S", "Cd", "S", "Cd", "S", "Cd", "S", "Cd", "S", "Cd", "S", "Cd", "S", "Cd", "S", "Cd", "S", "Cd", "S", "Cd", "S", "Cd", "S", "Cd", "Cd", "Cd", "S", "S", "S", "Cd", "S", "Ca", "Cd", "Ca", "Ca", "S", "S", "S", "S", "S", "Ca", "Ca", "Ca", "S", "Cd", "Ca", "Cd", "Ca", "Cd", "Cd", "S", "Au", "Cd", "Au", "Au", "Au", "Ca", "S", "Au", "Ca", "S", "Ca", "Au", "Ca", "Ca", "Ca", "Ca", "Au", "Au", "Au", "Ca", "Ca", "Au", "Au", "Au", "Ca", "Ca", "Ca", "Ca", "Ca", "Ca", "Ca", "Ca", "Au", "Au", "Au", "Ca", "Ca", "Au", "Au", "Au", "Ca", "Ca", "Ca", "Ca"], "cartesian_positions_angstrom": [[-0.551, 2.91, -16.232], [-8.953, 8.282, -15.896], [-5.082, 4.734, -15.479], [-5.215, 9.291, -15.31], [-12.502, 7.103, -15.195], [-0.832, 6.929, -14.632], [-3.435, 2.675, -14.594], [-2.652, 9.658, -13.898], [-9.955, 6.655, -13.87], [-1.121, 4.256, -13.808], [-8.175, 11.845, -13.295], [1.752, 6.322, -13.851], [-10.626, 10.103, -13.72], [-3.232, 6.163, -13.317], [-6.565, 9.313, -12.757], [-0.741, 1.543, -12.792], [-4.588, 2.927, -12.19], [-4.259, 10.166, -11.763], [-0.143, 7.027, -11.54], [0.524, 4.224, -11.222], [-9.327, 11.904, -10.568], [-2.472, 3.835, -10.749], [-9.232, 8.342, -11.451], [-6.748, 7.435, -10.288], [-2.579, 6.593, -10.344], [-10.86, 6.658, -10.099], [-1.95, 0.953, -10.136], [-8.423, 5.31, -9.987], [-4.304, 8.528, -9.645], [0.45, 2.209, -9.386], [-6.388, 4.048, -8.065], [-6.09, 10.635, -7.935], [2.192, 4.183, -7.919], [-2.022, 3.848, -7.867], [1.984, 6.816, -7.743], [-2.049, 6.389, -7.88], [-6.34, 6.612, -7.81], [-10.501, 6.371, -7.571], [-4.277, 3.367, -6.676], [-0.148, 7.544, -6.635], [0.103, 3.499, -6.526], [0.015, 0.859, -6.642], [-4.074, 10.065, -6.499], [-4.17, 7.459, -6.758], [-8.264, 10.08, -6.64], [-8.417, 7.508, -6.631], [0.0, 6.781, -4.214], [0.0, 4.226, -4.214], [0.0, 0.003, -4.214], [-8.341, 11.004, -4.214], [-4.17, 6.781, -4.214], [-4.17, 4.226, -4.214], [-8.341, 6.781, -4.214], [-4.17, 11.004, -4.214], [-2.085, 3.392, -3.01], [2.085, 7.615, -3.01], [2.085, 3.392, -3.01], [-10.426, 7.615, -3.01], [-6.256, 3.392, -3.01], [-2.085, 7.615, -3.01], [-6.256, 10.169, -3.01], [-6.256, 7.615, -3.01], [2.085, 6.781, -0.602], [2.085, 4.226, -0.602], [-10.426, 6.781, -0.602], [-6.256, 11.004, -0.602], [-2.085, 6.781, -0.602], [-2.085, 4.226, -0.602], [-6.256, 6.781, -0.602], [-6.256, 4.226, -0.602], [0.0, 3.392, 0.602], [0.0, 0.837, 0.602], [-8.341, 10.169, 0.602], [-8.341, 7.615, 0.602], [-4.17, 3.392, 0.602], [0.0, 7.615, 0.602], [-4.17, 10.169, 0.602], [-4.17, 7.615, 0.602], [0.0, 0.003, 3.01], [-8.341, 11.004, 3.01], [-8.341, 6.781, 3.01], [-4.17, 11.004, 3.01], [0.0, 6.781, 3.01], [0.0, 4.226, 3.01], [-4.17, 6.781, 3.01], [-4.17, 4.226, 3.01], [2.085, 3.392, 4.214], [-10.426, 7.615, 4.214], [-6.256, 10.169, 4.214], [-6.256, 7.615, 4.214], [-2.085, 3.392, 4.214], [2.085, 7.615, 4.214], [-6.256, 3.392, 4.214], [-2.085, 7.615, 4.214], [-10.374, 6.672, 6.645], [-6.32, 10.858, 6.69], [-6.091, 6.735, 6.528], [-6.403, 4.159, 6.64], [2.269, 6.644, 6.421], [2.119, 4.088, 6.784], [-2.1, 6.634, 6.53], [-2.178, 4.091, 6.638], [-4.307, 3.149, 7.634], [-4.288, 9.923, 7.978], [-0.096, 3.206, 7.842], [-0.002, 0.649, 7.874], [0.105, 7.369, 7.721], [-8.153, 7.353, 7.93], [-8.274, 9.91, 8.079], [-4.057, 7.318, 8.111], [2.091, 5.822, 9.449], [-9.781, 6.613, 10.112], [-6.438, 5.748, 9.756], [-1.62, 7.353, 9.865], [-0.331, 4.555, 10.068], [-5.068, 3.342, 10.089], [-4.456, 10.884, 10.261], [-8.932, 10.487, 10.518], [-1.257, 0.919, 11.27], [1.097, 2.464, 11.363], [-2.574, 3.312, 11.11], [-7.787, 12.517, 12.147], [-6.952, 6.349, 12.49], [-2.823, 6.526, 12.696], [-8.161, 8.9, 12.796], [-0.407, 4.56, 13.631], [-2.81, 10.198, 12.404], [-0.4, 8.187, 13.155], [-1.546, 1.232, 13.899], [-10.568, 7.646, 13.592], [-3.269, 3.948, 13.845], [-5.219, 5.764, 14.466], [-5.747, 10.605, 13.583], [-9.971, 11.833, 14.113], [0.497, 6.63, 15.236], [-8.472, 6.214, 14.835], [-2.83, 8.71, 15.013], [-1.461, 3.158, 15.882], [1.621, 2.656, 15.681], [-8.034, 8.809, 15.705], [-2.402, 6.118, 16.096], [-6.285, 5.802, 17.106], [2.792, 7.201, 17.094], [-7.549, 11.472, 15.797], [-5.264, 8.739, 16.222], [-4.616, 2.73, 16.321], [0.174, 5.834, 17.802], [-5.012, 11.714, 17.386], [-4.051, 5.029, 18.604], [-8.435, 7.817, 18.304], [-1.424, 3.528, 18.717], [-11.462, 8.414, 18.576], [1.328, 7.661, 19.679], [-6.088, 9.655, 19.066], [1.911, 4.376, 19.829], [-11.087, 5.634, 19.636], [-3.09, 10.612, 19.304], [-1.668, 6.854, 19.882], [-5.448, 7.034, 20.289], [-4.064, 3.283, 21.021], [-0.278, 1.447, 21.312], [-8.527, 8.732, 22.331], [-8.4, 6.053, 21.055], [-0.703, 4.46, 21.566], [-8.687, 11.908, 22.089], [1.116, 6.71, 22.52], [-5.404, 10.194, 22.003], [-2.664, 8.86, 21.9], [-5.64, 7.564, 23.22], [-2.243, 2.919, 23.364], [-6.906, 4.907, 23.582], [-2.79, 5.958, 23.4], [0.835, 3.491, 24.187], [-10.735, 6.208, 24.024]]}}], "notes_on_the_results": {"notes": ["in cells 1, 2 and 3 the two interfaces together are rich in the semiconductor's anions, as the search could choose among a face's endings and add atoms; a real contact with fewer to draw on could have another barrier", "at electron barriers under 0.18 eV the Fermi level is inside r²SCAN's own conduction band, whose electrons may hold the barrier up", "in all of its cells the two crystals have mixed, so the interface isn't abrupt: the barrier there is that of the mixed layer found, and not of the contact's own crystal and face, and the interface energy includes the heat of that reaction, as far as this thin cell and short search let it go", "the search could add or remove atoms at the chemical potentials given, as if from a reservoir, and the interface energy includes what that gained; had the two crystals been their only source, with pure elements left over, the same cells would give −1.82 J/m², or less if those elements reacted in turn", "in cell 1 the thin contact has sheared, changed its structure or lost its order, as most atoms in its middle have left its crystal's sites, and the interface energy includes what that gained", "the calculated gap is 0.2 to 0.4 eV narrower than the measured one"]}, "run_times": ["structure search with the learned potential PET-MAD, 3 runs (168 to 174 atoms): 668 to 994 s each on 16 vCPUs (AMD EPYC, Intel Xeon).", "r²SCAN relaxation in our DFT code, 3 runs (168 to 174 atoms): 300 to 1,693 s each on 16 vCPUs (AMD EPYC, Intel Xeon).", "r²SCAN single point in our DFT code (174 atoms): 306 s on 60 vCPUs (AMD EPYC).", "r²SCAN single point in our DFT code, 2 runs (168 to 174 atoms): 137 to 325 s each on 60 vCPUs (AMD EPYC, Intel Xeon)."]}